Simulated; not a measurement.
{"formula": "Ba3CoO5", "space_group": "I4/mcm", "property": "band gap", "method": {"name": "HSE06, without phonons or spin–orbit coupling", "program": "dft", "known_error": "In our tests on 44 magnetic insulators of 3d metals, HSE06 missed the measured gap, mostly an edge of absorption, by 0.7 eV on average, and was usually too wide."}, "notes": ["Whether the gap is direct is judged in the zone of the magnetic cell, which is twice as large as the crystal's primitive cell and folds its bands.", "The remaining notes are on the crystal's structure and ground state.", "r²SCAN+U can choose the wrong magnetic order, or give one to a crystal that really has none."], "values": {"band_gap_eV": 2.07, "gap_type": "direct", "least_direct_gap_eV": 2.07, "sizes_of_the_largest_moments_within_atomic_spheres_μB": {"Co": 3.05, "O": 0.38}}, "structure": {"cell": {"a": 7.282, "c": 11.655}, "sites": [["Ba", "4a", 0, 0, 0.25], ["Ba", "8h", 0.1763, 0.6763, 0], ["Co", "4b", 0, 0.5, 0.25], ["O", "4c", 0, 0, 0], ["O", "16l", 0.1382, 0.6382, 0.3434]], "relaxed_in": "r²SCAN+U (U = 2.3 eV on Co)", "starting_structure": "a calculated one from the Materials Project"}, "ground_state": {"method": "r²SCAN+U", "program": "dft", "energy_above_hull_meV_per_atom": 0, "band_gap_eV": 0.98, "magnetic_order": "antiferromagnetic"}, "run_times": {"this_property": ["HSE06 single point with band energies (36 atoms, 18 k-points, bands at 4 k-points, spin-polarised): 49 s on 32 vCPUs (AMD EPYC)."]}}